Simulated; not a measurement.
{"film": "amorphous SiO₂", "guest": "Cu", "method": "Plane-wave PAW DFT in our DFT code, at Γ, in fixed periodic cells with one added atom of the guest. Many starts were proposed by a learned potential, and r²SCAN found every structure here, with a cutoff of 330 eV, coarse grids and a held total spin. Energies are single points at those structures, with a free spin and the program's search for lower electronic states, in r²SCAN, r²SCAN+rVV10 and PBEsol at 570 eV, and in HSE06 and DD-PBE0 at 510 eV. (The cutoffs are smooth, and the program's warnings quote their upper ends, 10% higher.) Another method may prefer another site, spin or path than r²SCAN's. DD-PBE0 is PBE0 with 1/ε∞ of exact exchange, here 0.47. A full shell with a wide gap was tested for a magnetic state only in r²SCAN. There is no spin–orbit coupling, and no thermal or zero-point term. A cell's highest filled and lowest empty Kohn–Sham levels are given where they lie at the guest, shifted for its images, which can put them outside the gap.", "cells": "The film is modelled by 6 periodic cells, with no surface, which were chosen from 12 for a low energy, a wide gap and few dangling bonds. First the learned potential PET-MAD-S 1.6 quenched them from the melt at a median rate of about 80 K/ps, with springs to keep hot anions from pairing. r²SCAN, in an earlier build of our DFT code, then aged each by keeping whichever of over 100 local disturbances lowered it, and r²SCAN+rVV10 relaxed it to zero stress. This record uses 4 of them.", "check_against_measurements": "We found no measured energy of solution or charge level to check these against. Ten ions' bonds in silica, two silicate glasses and As₂Se₃ were a mean of 3.7% from those in X-ray absorption, and mostly too long, which missed our mark of 3%. The measured ions have compensating charges nearby, which these lack, and six are in a glass of another composition.", "known_errors": "Cells scatter by a median 0.14 eV, and in 10 trials another seed's first search moved the stablest energy by a mean of 0.15 eV (each about 6% of a typical one), and at worst by 0.65 eV. In cells four times as large, 9 energies at charge +1 moved by a mean of 0.02 eV (about 1%), 16 at +2 by 0.10 eV (2%), and 10 at higher charges by 0.25 eV (5%), and at worst by 0.53 eV. About a tenth of charged sites have a potential that is centred away from the guest, and can be further off. VASP's r²SCAN, at the same structures, differed from 21 energies of solution by a mean of 0.04 eV (1.5%). A search twice as hard found a site over 0.1 eV lower for 16 of 81 charges, and ended that much higher for 3. Real films have rarer and deeper sites, and other defects, than a few small cells do, and their density may differ.", "film_alone": {"atoms_in_a_cell": {"O": 72, "Si": 36}, "density_g_per_cm3": 2.24, "r²SCAN_permittivity_at_Γ_as_a_median_of_three_cells": {"static": 3.82, "optical": 2.14}, "gap_at_Γ_eV": {"r²SCAN": 6.39, "r²SCAN+rVV10": 6.27, "PBEsol": 5.66, "HSE06": 7.5, "DD-PBE0": 10.58}}, "definitions": "An energy of solution is that of moving one atom from its own crystal (fcc Cu, relaxed in each semilocal method on a dense mesh), or from the vacuum, to the lowest site found in a cell. Any electrons go to or from the middle of that method's gap. A real contact sets another Fermi level, and each eV higher adds the charge × 1 eV, so a negative energy needn't mean that the metal dissolves. A charge is the whole cell's, and needn't be the guest's oxidation state. Its images are corrected by Kumagai and Oba's scheme. Charges from −1 to +2 were tried. A learned potential relaxed over 100 starts in a cell, in its voids and its bonds, and at each charge r²SCAN relaxed the lowest few and some others. In cell 1 r²SCAN also started from low sites found there for Cu. In cell 2 r²SCAN also started from low sites found there for Hf, W and Al. In cell 4 r²SCAN also started from low sites found there for Mg. The guest replaces no atom, so a slow reaction with the film could end lower. A charge has values only if r²SCAN leaves no loose electron, hole or spin in the film in at least half of the cells, though the film's own bonds may take up or give a pair of electrons. A level under 0 or over the gap lies in a band. Two of the film's atoms count as bonded up to 0.33 Å over their covalent radii's sum, unless both are Si, Ge, B or P and they share two or more N, O or C neighbours. A bond is listed as broken or made only if their distance also changes by over 0.5 Å, and a metal's contacts with metals, Si or Ge aren't listed.", "stablest_charge_at_mid-gap": {"r²SCAN": "+1", "r²SCAN+rVV10": "+1", "PBEsol": "+1", "HSE06": "+1", "DD-PBE0": "+1"}, "its_mean_energy_of_solution_eV": {"from_its_crystal": {"r²SCAN": 2.04, "r²SCAN+rVV10": 1.97, "PBEsol": 2.17}, "from_the_free_atom": {"r²SCAN": -1.86, "r²SCAN+rVV10": -2.16, "PBEsol": -1.9, "HSE06": -1.68, "DD-PBE0": -2.1}}, "references'_moments_μB": {"the_free_atom": 1.0}, "mean_charge_levels_over_the_valence_edge_eV": {"r²SCAN": {"+2/+1": 0.27, "+1/−1": 4.18}, "r²SCAN+rVV10": {"+2/+1": 0.29, "+1/−1": 4.17}, "PBEsol": {"+2/+1": -0.13, "+1/−1": 3.75}, "HSE06": {"+2/+1": 1.06, "+1/−1": 5.17}, "DD-PBE0": {"+2/+1": 3.26, "+1/−1": 7.3}}, "methods_agree_on": {"the_stablest_charge": true, "the_sign_from_its_crystal": true, "the_sign_from_the_free_atom": true}, "by_charge": {"−1": {"mean_from_its_crystal_eV": {"r²SCAN": 4.01, "r²SCAN+rVV10": 4.05, "PBEsol": 4.01}, "mean_from_the_free_atom_eV": {"r²SCAN": 0.12, "r²SCAN+rVV10": -0.08, "PBEsol": -0.06, "HSE06": 1.17, "DD-PBE0": 1.92}, "r²SCAN_lowest_sites": {"cell 1": {"from_its_crystal_eV": 4.23, "charge_correction_in_that_eV": 0.4, "film's_bonds_changed": {"broken": {"Si–O": 1}}, "neighbours_Å": "O 1.85, Si 2.14", "guest's_Bader_charge_e": 0.09, "cell's_moment_μB": 0, "highest_filled_level": {"over_the_film's_valence_edge_eV": 3.94, "share_on_the_guest": 0.69}, "atoms_within_3.6_Å_of_the_guest_xyz": "O 1.17 1.19 -0.79; Si -0.95 -0.87 1.70; Si 0.92 2.44 0.17; O 0.23 -1.74 2.49; O 1.17 2.25 1.75; O -0.58 3.06 0.06; O -1.44 0.11 2.98; O -2.34 -1.77 1.53; O -0.93 1.72 -2.86"}, "cell 2": {"from_its_crystal_eV": 3.62, "charge_correction_in_that_eV": 0.42, "film's_bonds_changed": {"broken": {"Si–O": 1}}, "neighbours_Å": "O 1.84, Si 2.11, O 2.51", "guest's_Bader_charge_e": 0.14, "cell's_moment_μB": 0, "highest_filled_level": {"over_the_film's_valence_edge_eV": 4.2, "share_on_the_guest": 0.78}, "atoms_within_3.6_Å_of_the_guest_xyz": "O 0.03 1.53 1.01; Si -0.58 -1.58 -1.27; O 2.42 0.50 -0.40; Si -1.22 2.41 0.65; O -2.55 1.64 0.07; O 0.61 -2.69 -1.60; O -1.82 -2.57 -0.68; O -1.27 -1.16 -2.74; O -0.65 -1.88 2.63; Si 2.55 2.09 -0.68; O -2.87 -1.26 1.32; O 1.40 2.59 -1.72; O 2.89 -2.02 -0.18"}, "cell 3": {"from_its_crystal_eV": 4.22, "charge_correction_in_that_eV": 0.41, "film's_bonds_changed": {"broken": {"Si–O": 1}}, "neighbours_Å": "O 1.84, Si 2.12", "guest's_Bader_charge_e": 0.12, "cell's_moment_μB": 0, "highest_filled_level": {"over_the_film's_valence_edge_eV": 4.19, "share_on_the_guest": 0.69}, "atoms_within_3.6_Å_of_the_guest_xyz": "O 0.47 0.88 -1.54; Si -1.74 -0.75 0.96; Si -0.85 1.66 -1.90; O -2.69 -1.30 -0.32; O -1.32 2.80 -0.80; O -2.77 0.37 1.69; O -2.20 0.83 -2.33; O -1.83 -2.05 2.00"}, "cell 4": {"from_its_crystal_eV": 3.98, "charge_correction_in_that_eV": 0.41, "film's_bonds_changed": {"broken": {"Si–O": 1}}, "neighbours_Å": "O 1.86, Si 2.12", "guest's_Bader_charge_e": 0.16, "cell's_moment_μB": 0, "highest_filled_level": {"over_the_film's_valence_edge_eV": 4.28, "share_on_the_guest": 0.66}, "atoms_within_3.6_Å_of_the_guest_xyz": "O 0.08 1.84 0.27; Si 0.26 -1.37 -1.60; O 1.48 -0.33 2.11; Si 0.48 2.43 -1.14; O -1.06 -0.81 2.59; O 0.30 -0.47 -3.02; O -2.64 1.39 -1.17; O 1.81 -1.99 -1.76; O -0.51 2.05 -2.43; O -2.75 0.90 1.53; Si 0.36 -0.46 3.25; O 2.02 2.13 -1.63; O -0.83 -2.54 -2.12; Si -2.61 -0.52 2.31"}}}, "0": {"mean_from_its_crystal_eV": {"r²SCAN": 3.39, "r²SCAN+rVV10": 3.38, "PBEsol": 3.56}, "mean_from_the_free_atom_eV": {"r²SCAN": -0.51, "r²SCAN+rVV10": -0.75, "PBEsol": -0.52, "HSE06": 0.18, "DD-PBE0": 0.34}, "r²SCAN_lowest_sites": {"cell 1": {"from_its_crystal_eV": 3.61, "film's_bonds_changed": "none", "neighbours_Å": "O 2.23", "guest's_Bader_charge_e": 0.09, "cell's_moment_μB": 1.0, "guest's_Hirshfeld_moment_μB": 0.7, "highest_filled_level": {"over_the_film's_valence_edge_eV": 4.1, "share_on_the_guest": 0.73}, "lowest_empty_level": {"over_the_film's_valence_edge_eV": 5.44, "share_on_the_guest": 0.6}, "atoms_within_3.6_Å_of_the_guest_xyz": "O 1.40 1.72 -0.25; O 1.33 1.28 2.24; O 0.84 1.18 -2.87; Si 1.71 2.03 -1.82; Si 1.85 2.39 1.19; O 3.36 -1.16 0.49"}, "cell 2": {"from_its_crystal_eV": 3.23, "film's_bonds_changed": {"broken": {"Si–O": 1}}, "neighbours_Å": "O 1.79, O 2.06, Si 2.21", "guest's_Bader_charge_e": 0.5, "cell's_moment_μB": 1.0, "guest's_Hirshfeld_moment_μB": 0.5, "highest_filled_level": {"over_the_film's_valence_edge_eV": 2.09, "share_on_the_guest": 0.4}, "lowest_empty_level": {"over_the_film's_valence_edge_eV": 3.29, "share_on_the_guest": 0.51}, "atoms_within_3.6_Å_of_the_guest_xyz": "O -0.66 1.24 1.11; O 1.98 0.46 -0.32; Si -1.02 -1.56 -1.20; O 0.23 -2.58 -1.44; Si -1.75 2.34 0.75; Si 2.12 2.09 -0.59; O 0.95 2.53 -1.61; O 2.48 -2.03 -0.05; O -1.71 -1.08 -2.60; Si 3.23 -0.63 -0.29; O -2.18 -2.46 -0.49; O -1.08 -1.90 2.70; O -3.09 1.65 0.15; Si 1.46 -3.18 -0.58"}, "cell 3": {"from_its_crystal_eV": 3.45, "film's_bonds_changed": {"broken": {"Si–O": 1}}, "neighbours_Å": "O 1.83, O 2.15, Si 2.23", "guest's_Bader_charge_e": 0.5, "cell's_moment_μB": 1.0, "guest's_Hirshfeld_moment_μB": 0.51, "highest_filled_level": {"over_the_film's_valence_edge_eV": 2.75, "share_on_the_guest": 0.43}, "lowest_empty_level": {"over_the_film's_valence_edge_eV": 4.04, "share_on_the_guest": 0.52}, "atoms_within_3.6_Å_of_the_guest_xyz": "O 0.07 -1.61 0.87; O -1.59 -0.32 -1.42; Si 1.95 0.51 0.94; O 0.53 0.84 -2.43; Si -0.80 0.00 -2.85; O 3.01 -0.27 -0.07; Si -0.56 -1.87 2.31; O 2.10 -0.02 2.47; O 1.19 2.94 -0.97; O 2.41 2.07 1.13; Si -3.15 -0.86 -1.29; Si 0.74 2.48 -2.42"}, "cell 4": {"from_its_crystal_eV": 3.28, "film's_bonds_changed": {"broken": {"Si–O": 1}}, "neighbours_Å": "O 1.80, Si 2.22, O 2.28, O 2.44", "guest's_Bader_charge_e": 0.55, "cell's_moment_μB": 1.0, "guest's_Hirshfeld_moment_μB": 0.52, "highest_filled_level": {"over_the_film's_valence_edge_eV": 2.29, "share_on_the_guest": 0.42}, "lowest_empty_level": {"over_the_film's_valence_edge_eV": 3.59, "share_on_the_guest": 0.53}, "atoms_within_3.6_Å_of_the_guest_xyz": "O 0.66 1.63 -0.42; Si 0.28 -1.08 -1.92; O -0.92 -0.56 2.01; O 1.55 -0.04 1.88; Si 0.37 -0.24 2.96; O -2.39 1.53 -1.28; O 1.85 -1.58 -1.97; Si 0.60 2.69 -1.59; Si -2.55 -0.30 2.03; O 0.28 -0.14 -3.28; O -2.77 1.16 1.35; O -0.81 -2.24 -2.32"}}}, "+1": {"mean_from_its_crystal_eV": {"r²SCAN": 2.04, "r²SCAN+rVV10": 1.97, "PBEsol": 2.17}, "mean_from_the_free_atom_eV": {"r²SCAN": -1.86, "r²SCAN+rVV10": -2.16, "PBEsol": -1.9, "HSE06": -1.68, "DD-PBE0": -2.1}, "r²SCAN_lowest_sites": {"cell 1": {"from_its_crystal_eV": 2.09, "charge_correction_in_that_eV": 0.41, "film's_bonds_changed": "none", "neighbours_Å": "O 1.86, O 1.87", "guest's_Bader_charge_e": 0.73, "cell's_moment_μB": 0, "highest_filled_level": {"over_the_film's_valence_edge_eV": 0.81, "share_on_the_guest": 0.87}, "atoms_within_3.6_Å_of_the_guest_xyz": "O 1.37 -0.63 -1.08; O -1.17 0.45 1.39; O 1.07 -0.37 2.53; Si -0.23 0.57 2.80; O 1.42 -2.36 0.85; Si 1.76 -2.22 -0.71; Si -2.57 1.20 0.88; O -2.07 2.18 -0.32; Si 2.12 0.33 -2.21; O 2.14 1.77 -1.47; Si 1.85 -1.80 2.33"}, "cell 2": {"from_its_crystal_eV": 2.07, "charge_correction_in_that_eV": 0.41, "film's_bonds_changed": "none", "neighbours_Å": "O 1.88, O 1.91", "guest's_Bader_charge_e": 0.73, "cell's_moment_μB": 0, "highest_filled_level": {"over_the_film's_valence_edge_eV": 0.82, "share_on_the_guest": 0.87}, "atoms_within_3.6_Å_of_the_guest_xyz": "O 1.01 -1.06 -1.17; O -0.94 1.26 1.08; O 0.72 -0.18 2.48; Si -0.34 1.05 2.65; Si -1.36 2.59 0.10; Si 2.67 -1.07 -0.88; Si 0.13 -1.93 -2.32; O -2.04 2.02 -1.25; O 3.17 0.36 -0.40; O -0.90 -0.94 -3.00; O 0.03 3.27 -0.37; O -0.71 -3.04 -1.52"}, "cell 3": {"from_its_crystal_eV": 1.95, "charge_correction_in_that_eV": 0.41, "film's_bonds_changed": "none", "neighbours_Å": "O 1.96, O 1.98, O 2.25", "guest's_Bader_charge_e": 0.76, "cell's_moment_μB": 0, "highest_filled_level": {"over_the_film's_valence_edge_eV": 1.51, "share_on_the_guest": 0.87}, "atoms_within_3.6_Å_of_the_guest_xyz": "O -1.23 -1.49 0.32; O 1.23 1.52 0.33; O -0.10 0.25 -2.24; Si -1.60 -1.40 1.97; O 2.49 -0.25 1.68; O -0.41 -0.81 2.89; Si 1.02 2.85 -0.65; Si 2.59 1.28 1.26; Si -2.38 -2.01 -0.82; O -0.56 3.19 -0.61; Si 1.25 0.96 -2.89; O -2.18 -1.19 -2.16; O -2.81 -0.37 1.91; Si -1.40 -0.22 -3.15; O 1.57 2.30 -2.07"}, "cell 4": {"from_its_crystal_eV": 2.05, "charge_correction_in_that_eV": 0.4, "film's_bonds_changed": "none", "neighbours_Å": "O 1.93, O 1.93, O 2.29", "guest's_Bader_charge_e": 0.74, "cell's_moment_μB": 0, "highest_filled_level": {"over_the_film's_valence_edge_eV": 1.22, "share_on_the_guest": 0.86}, "atoms_within_3.6_Å_of_the_guest_xyz": "O 0.55 -1.80 -0.42; O -0.47 1.57 1.02; O -2.25 -0.40 -0.06; Si -0.01 -2.79 0.79; O 0.76 -0.70 -2.71; Si 0.30 1.50 2.52; O 0.71 0.00 2.88; Si 1.32 -1.99 -1.91; Si -1.52 2.73 0.40; Si -2.66 -1.44 1.11; O -1.64 -2.69 0.88; Si -3.15 0.69 -0.88; O 0.61 -2.45 2.21; O -2.26 -0.75 2.50; O -2.87 2.11 -0.20"}}}, "+2": {"mean_from_its_crystal_eV": {"r²SCAN": 4.97, "r²SCAN+rVV10": 4.81, "PBEsol": 5.13}, "mean_from_the_free_atom_eV": {"r²SCAN": 1.07, "r²SCAN+rVV10": 0.68, "PBEsol": 1.06, "HSE06": 1.01, "DD-PBE0": -0.07}, "r²SCAN_lowest_sites": {"cell 1": {"from_its_crystal_eV": 5.21, "charge_correction_in_that_eV": 1.67, "film's_bonds_changed": "none", "neighbours_Å": "O 1.96, O 1.96, O 2.01, O 2.03, O 2.44", "guest's_Bader_charge_e": 1.26, "cell's_moment_μB": 1.0, "guest's_Hirshfeld_moment_μB": 0.68, "lowest_empty_level": {"over_the_film's_valence_edge_eV": -0.57, "share_on_the_guest": 0.67}, "atoms_within_3.6_Å_of_the_guest_xyz": "O 0.64 -0.36 1.81; O 0.07 -1.79 -0.79; O -0.33 1.69 1.04; O -0.21 0.33 -2.00; O -2.30 -0.72 -0.38; Si -0.18 -1.29 -2.37; Si 0.02 1.03 2.55; Si -1.61 2.51 0.29; O -0.98 2.67 -1.20; Si 1.44 -1.85 2.01; Si -1.18 1.64 -2.43; O -1.94 -1.32 2.17; Si -0.34 -3.18 0.10; Si -2.68 -1.80 0.80; O 0.39 -2.97 1.51; O -2.95 1.62 0.19; Si -3.27 0.49 -0.93; O 2.71 -1.91 1.05"}, "cell 2": {"from_its_crystal_eV": 4.88, "charge_correction_in_that_eV": 1.63, "film's_bonds_changed": "none", "neighbours_Å": "O 1.96, O 1.97, O 1.98, O 2.11, O 2.44", "guest's_Bader_charge_e": 1.29, "cell's_moment_μB": 1.0, "guest's_Hirshfeld_moment_μB": 0.7, "lowest_empty_level": {"over_the_film's_valence_edge_eV": -0.58, "share_on_the_guest": 0.7}, "atoms_within_3.6_Å_of_the_guest_xyz": "O -1.48 1.22 -0.38; O -0.27 -0.95 -1.71; O 1.70 -0.90 0.50; O -0.36 1.15 1.74; O -0.25 -1.71 1.73; O 1.36 1.02 -2.03; Si -1.83 1.71 1.18; Si 1.30 -1.44 2.04; Si 0.20 0.24 -2.83; Si -2.02 1.87 -1.84; Si 3.03 -1.43 -0.37; O -1.19 1.06 -2.97; Si -0.94 -2.43 -2.15; Si 0.60 1.13 3.13; O 1.49 -0.21 3.04; O -2.74 -1.67 1.13; Si -1.71 -2.09 2.32"}, "cell 3": {"from_its_crystal_eV": 5.08, "charge_correction_in_that_eV": 1.62, "film's_bonds_changed": "none", "neighbours_Å": "O 1.94, O 2.01, O 2.02, O 2.04", "guest's_Bader_charge_e": 1.26, "cell's_moment_μB": 1.0, "guest's_Hirshfeld_moment_μB": 0.69, "lowest_empty_level": {"over_the_film's_valence_edge_eV": -0.67, "share_on_the_guest": 0.68}, "atoms_within_3.6_Å_of_the_guest_xyz": "O -0.81 1.28 1.21; O 1.91 0.56 0.25; O -1.29 -1.35 -0.78; O 1.06 -1.19 -1.27; O -0.53 1.51 -2.03; Si 2.48 -0.83 -0.49; Si -0.30 -1.74 -2.06; O 0.61 -1.75 2.14; O -3.03 0.16 0.24; Si -2.52 1.11 1.44; Si 2.27 2.21 0.06; Si 0.17 2.36 2.14; Si -2.95 -1.27 -0.55; O 1.57 2.68 -1.30; O 2.75 -1.94 0.64; O 1.48 2.81 1.31; O -0.63 -0.79 -3.29; Si 0.07 3.03 -1.78; Si 1.64 -2.84 1.47"}, "cell 4": {"from_its_crystal_eV": 4.69, "charge_correction_in_that_eV": 1.64, "film's_bonds_changed": "none", "neighbours_Å": "O 1.94, O 1.95, O 1.99, O 2.00", "guest's_Bader_charge_e": 1.28, "cell's_moment_μB": 1.0, "guest's_Hirshfeld_moment_μB": 0.7, "lowest_empty_level": {"over_the_film's_valence_edge_eV": -0.74, "share_on_the_guest": 0.69}, "atoms_within_3.6_Å_of_the_guest_xyz": "O -0.35 -1.15 -1.52; O 0.28 1.71 0.90; O 1.00 -1.07 1.34; O -1.69 1.02 -0.30; Si -1.30 2.27 0.74; O 0.54 0.89 -2.78; O -0.65 -2.88 0.41; Si -0.61 -0.25 -2.94; Si -1.03 -2.65 -1.13; Si 0.40 -2.65 1.59; Si 1.74 2.23 1.54; Si 1.62 -0.43 2.81; Si -2.82 1.13 -1.55; O 2.29 0.96 2.39; O -2.08 0.40 -2.78"}}}}, "doubts": ["Some of these results are doubtful; see the notes after them."], "notes_on_the_results": {"doubts": ["At charge 0, the cells' sites rank quite differently in DD-PBE0 than in r²SCAN, so the mean there is probably too high, and its levels unsure."]}, "run_times": ["the guest's starting places, by geometry alone, 4 runs: 7 to 8 s each on 4 vCPUs (AMD EPYC).", "relaxations with a learned potential, and not DFT, 32 runs (109 atoms): 4 to 34 s each on one shared H100.", "relaxations at each charge, in r²SCAN at the searches' cutoff, in our DFT code, 3 runs (109 atoms): 81 to 87 s each on one H200.", "relaxations at each charge, in r²SCAN at the searches' cutoff, in our DFT code, 13 runs (109 atoms): 40 to 771 s each on 4 vCPUs (AMD EPYC, AMD EPYC 9755).", "relaxations of the film with the guest taken out, in r²SCAN at the searches' cutoff, in our DFT code, 7 runs (108 atoms): 151 to 449 s each on 4 vCPUs (AMD EPYC, AMD EPYC 9755, Intel Xeon).", "single points in r²SCAN, then r²SCAN+rVV10, then PBEsol, with the search for lower states, in our DFT code, 20 runs (108 to 109 atoms): 39 to 209 s each on 8 vCPUs (AMD EPYC, AMD EPYC 9755).", "single points in HSE06, then DD-PBE0, with the search for lower states, in our DFT code, 17 runs (108 to 109 atoms): 13 to 34 s each on one H200.", "single points in HSE06, then DD-PBE0, with the search for lower states, in our DFT code, 3 runs (109 atoms): 15 to 33 s each on one H100.", "relaxations at each charge, in r²SCAN at the searches' cutoff, in our DFT code (109 atoms): 81 s on one H100.", "the free atom in r²SCAN, in our DFT code (1 atoms): 21 s on 8 vCPUs (AMD EPYC).", "the free atom in r²SCAN+rVV10, in our DFT code (1 atoms): 31 s on 8 vCPUs (AMD EPYC).", "the free atom in PBEsol, in our DFT code (1 atoms): 10 s on 8 vCPUs (AMD EPYC).", "the free atom in HSE06, in our DFT code (1 atoms): 35 s on 8 vCPUs (AMD EPYC).", "the free atom in DD-PBE0, in our DFT code (1 atoms): 60 s on 8 vCPUs (AMD EPYC).", "the guest's own crystal, relaxed in r²SCAN, in our DFT code (1 atoms): 8 s on 8 vCPUs (AMD EPYC).", "the guest's own crystal, relaxed in r²SCAN+rVV10, in our DFT code (1 atoms): 10 s on 8 vCPUs (AMD EPYC).", "the guest's own crystal, relaxed in PBEsol, in our DFT code (1 atoms): 7 s on 8 vCPUs (AMD EPYC)."]}